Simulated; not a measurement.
{"title": "F* + H* → HF(g), at the two atoms of one dimer (Ge–F and Sn–H) on otherwise Cl-covered Ge(001)-2×1", "sort": "recombinative desorption", "process": "epitaxy on Ge from the vapour, or its doping, pretreatment or contamination", "equation": "F* + H* → HF(g)", "surface": "Cl-covered Ge(001)-2×1: rows of dimers, eight to a cell. Each dangling bond bears Cl, except at the reacting site. The site is the two atoms of one dimer (Ge and Sn), of which the first bears F and the second H. In the equation, * marks a group on the surface.", "series": [{"series": "recombinative desorption, as the reaction changes (crystal: Ge; face: (001)-2×1; cover of the other sites: Cl; site: the two atoms of one dimer; site's atoms: Ge and Sn)", "what_changes": "the reaction", "here": "F* + H* → HF(g), at the two atoms of one dimer (Ge–F and Sn–H)"}, {"series": "recombinative desorption, as the site's atoms change (reaction: F* + H* → HF(g); crystal: Ge; face: (001)-2×1; cover of the other sites: Cl; site: the two atoms of one dimer)", "what_changes": "the site's atoms", "here": "at the two atoms of one dimer (Ge–F and Sn–H)"}, {"series": "recombinative desorption, as the cover of the other sites changes (reaction: F* + H* → HF(g); crystal: Ge; face: (001)-2×1; at the two atoms of one dimer (Ge–F and Sn–H))", "what_changes": "the cover of the other sites", "here": "Cl"}], "method": {"slab": "The slab has 7 atomic layers, and was built at the bulk's r²SCAN+rVV10 lattice constants. Its lowest two layers are held, as is the underside's ending of H. The top's reconstruction and cover were chosen, and weren't tested against others. For this record DFT relaxed all but the 64 held atoms of the slab's 160 (SnGe₁₁₁H₃₃Cl₁₄F), in a periodic cell of 16.00 by 16.00 Å at 90° (2.56 nm²) that is 25 Å high.", "dft": "Plane-wave PAW DFT in our DFT code, with a cutoff of 570 eV (around which the plane waves fade out), the single k-point (0.25, 0.25), Gaussian smearing of 0.02 eV and a dipole correction. Each gas is one molecule in a box, at the same cutoff. Structures were converged on r²SCAN+rVV10's own forces, to 0.03 eV/Å unless a doubt says otherwise, by our optimiser, in which a learned potential only chooses the next point. Each energy is then a single point with a search for lower electronic states, magnetic ones included. The values in HSE06-D3(BJ), rev-vdW-DF2 and RPBE are such single points on r²SCAN+rVV10's structures, and not those methods' own minima or saddles. RPBE has no dispersion term, so can put a state that dispersion binds, as it does a large adsorbed molecule, far too high.", "search": "Paths were searched with the potential PET-MAD (PET-MAD-S 1.6, learned from r²SCAN without spin), with D3(BJ) added. From 3 choices of reacting atoms it relaxed 189 poses with the bonds half made, tried to climb from 3 of them to saddles, and drove the bonds from 20 other starts, and found 23 paths, repeats included. One of the lowest paths was then tried in DFT. Each saddle has a negative curvature in DFT, and was followed down on both sides. A lower path, or another reaction altogether, may exist.", "clusters": "A value “on a cluster” is the slab's in HSE06-D3(BJ), plus the named method's less HSE06-D3(BJ)'s on H13FGe8Sn, which is cut from each structure around the reacting atoms, with H on its 12 cut bonds. A gas is its own cluster. Those runs are our DFT code's, all-electron and scalar-relativistic, with the functionals in x2c-TZVPPall with added diffuse functions, and with no counterpoise correction. Whatever the cluster leaves out, such as most of a molecule's binding by dispersion, stays the hybrid's. As a test of the cut, the change from r²SCAN+rVV10 to HSE06-D3(BJ) in the barrier differs by 0.00 eV between cluster and slab, or 0% of that value.", "zero_point_terms": "They are harmonic, from the vibrations of 8 atoms at and around the reacting bonds, with all the others held. Each is for r²SCAN+rVV10's own states, and needn't suit a method whose value is between others."}, "known_errors": ["This sort of step missed our check against measurements. Against 6 measured barriers to the desorption of H₂ from Si, Ge and diamond, and of HCl and HBr from Ge, with zero-point terms added and the lowest of our mechanisms for each, r²SCAN+rVV10 was off by 0.33 eV on average (15% of their mean size), and too high in 4. On the same structures the error was 0.34 eV (15%) in HSE06-D3(BJ), 0.43 eV (19%) in rev-vdW-DF2, 0.49 eV (21%) in RPBE. Of 8 differences over 0.3 eV between those cases, r²SCAN+rVV10 had the right sign in 8, and was off by 0.63 eV (39%) on average. Most of the references rest on desorption peaks with an assumed prefactor, and are uncertain by about 15%. The largest misses, on diamond, are each for one mechanism. ", "In 94 random steps of this kind, a second search with two to four times the tries found a path more than 0.1 eV lower, or one with no barrier, in 6, where barriers averaged 1.0 eV. Six slower ones hadn't ended, and neither search can find a mechanism that wasn't among its routes.", "On our structures, mostly of non-metals, VASP's single points repeated 133 of r²SCAN+rVV10's barriers to 0.008 eV on average (1% of their mean size), and 159 reaction energies to 0.012 eV (1%). A finer k-mesh moved such values by under 0.01 eV on average (under 1%), and by 0.17 eV at most.", "Energies are electronic ones, extrapolated to no smearing, with no zero-point, thermal or entropy terms and no spin–orbit coupling. They hold for this slab and coverage, and the slab's size wasn't varied for this case."], "reacting_bonds": {"site_and_mechanism": "the two groups join and leave", "bonds_to_form": ["F159–H160"], "bonds_to_break": ["Sn12–H160"], "pairs_that_the_search_drew_together": ["Sn12–F159"], "bonds_free_to_break_or_stay": ["Ge11–F159"]}, "outcome": "One saddle was found on the path.", "values": [{"quantity": "barrier", "definition": "The energy of the saddle less that of the surface before the step.", "eV": {"r²SCAN+rVV10": 1.6, "HSE06-D3(BJ)": 1.67, "rev-vdW-DF2": 1.38, "RPBE": 1.51, "ωB97M-V on a cluster": 1.85}, "agreement": "The slab's 3 methods with dispersion span 0.29 eV, or 18% of r²SCAN+rVV10's value.", "zero_point_term_to_add_eV": {"r²SCAN+rVV10": -0.07}}, {"quantity": "reverse barrier", "definition": "The energy of the saddle less that of the path's end.", "eV": {"r²SCAN+rVV10": 1.03, "HSE06-D3(BJ)": 1.2, "rev-vdW-DF2": 1.21, "RPBE": 1.25, "ωB97M-V on a cluster": 1.28}, "agreement": "The slab's 3 methods with dispersion span 0.18 eV, or 17% of r²SCAN+rVV10's value.", "zero_point_term_to_add_eV": {"r²SCAN+rVV10": -0.14}}, {"quantity": "reaction energy", "definition": "The energy of the products apart less that of the surface before the step. It's negative where the step releases energy. The surface after is the lowest of 3 relaxed forms.", "eV": {"r²SCAN+rVV10": 1.2, "HSE06-D3(BJ)": 1.0, "rev-vdW-DF2": 0.75, "RPBE": 0.53, "ωB97M-V on a cluster": 1.19}, "agreement": "The slab's 3 methods with dispersion agree on the sign, and span 0.45 eV, or 37% of r²SCAN+rVV10's value. RPBE, without dispersion, has the same sign as r²SCAN+rVV10.", "zero_point_term_to_add_eV": {"r²SCAN+rVV10": 0.01}}, {"quantity": "reaction energy before anything leaves", "definition": "The energy of the path's end less that of the surface before the step.", "eV": {"r²SCAN+rVV10": 0.56, "HSE06-D3(BJ)": 0.48, "rev-vdW-DF2": 0.18, "RPBE": 0.25, "ωB97M-V on a cluster": 0.57}, "agreement": "The slab's 3 methods with dispersion agree on the sign, and span 0.38 eV, or 68% of r²SCAN+rVV10's value. RPBE, without dispersion, has the same sign as r²SCAN+rVV10.", "zero_point_term_to_add_eV": {"r²SCAN+rVV10": 0.07}}, {"quantity": "desorption energy of what leaves", "definition": "The energy of the products apart less that of the path's end. It includes the surface's relaxation afterwards, and no barrier to it was searched for.", "eV": {"r²SCAN+rVV10": 0.64, "HSE06-D3(BJ)": 0.52, "rev-vdW-DF2": 0.57, "RPBE": 0.28, "ωB97M-V on a cluster": 0.63}, "agreement": "The slab's 3 methods with dispersion agree on the sign, and span 0.12 eV, or 19% of r²SCAN+rVV10's value. RPBE, without dispersion, has the same sign as r²SCAN+rVV10.", "zero_point_term_to_add_eV": {"r²SCAN+rVV10": -0.06}}], "rate_constants": {"about": "log₁₀ of rates in s⁻¹ over one saddle at one site, by harmonic transition-state theory. Each takes its method's energies, and r²SCAN+rVV10's quantum vibrations of the atoms that the zero-point terms cover, with those under 50 cm⁻¹ raised to that. The spread is that of the methods with dispersion. It isn't the whole error, since tunnelling, other paths, anharmonic motion and the other atoms' entropy are left out. None is given where a barrier is too low for the theory, or from a molecule that the method binds by under 3kT. They haven't been checked against measurements, and aren't rates of growth or etching.", "tables": [{"of": "From the surface before the step over the saddle.", "rates": [{"celsius": 300, "log10_per_second": {"r²SCAN+rVV10": -0.6, "HSE06-D3(BJ)": -1.3, "rev-vdW-DF2": 1.3, "RPBE": 0.2, "ωB97M-V on a cluster": -2.8}, "spread_in_decades": 4.1}, {"celsius": 400, "log10_per_second": {"r²SCAN+rVV10": 1.4, "HSE06-D3(BJ)": 0.9, "rev-vdW-DF2": 3.0, "RPBE": 2.1, "ωB97M-V on a cluster": -0.4}, "spread_in_decades": 3.4}, {"celsius": 500, "log10_per_second": {"r²SCAN+rVV10": 2.9, "HSE06-D3(BJ)": 2.4, "rev-vdW-DF2": 4.3, "RPBE": 3.5, "ωB97M-V on a cluster": 1.3}, "spread_in_decades": 3.0}]}, {"of": "Backwards from the path's end over the saddle. The molecule can desorb instead, so this doesn't rank gases by how readily they react.", "rates": [{"celsius": 300, "log10_per_second": {"r²SCAN+rVV10": 4.6, "HSE06-D3(BJ)": 3.2, "rev-vdW-DF2": 3.1, "RPBE": 2.7, "ωB97M-V on a cluster": 2.4}, "spread_in_decades": 2.2}, {"celsius": 400, "log10_per_second": {"r²SCAN+rVV10": 5.8, "HSE06-D3(BJ)": 4.6, "rev-vdW-DF2": 4.5, "RPBE": 4.2, "ωB97M-V on a cluster": 3.9}, "spread_in_decades": 1.9}, {"celsius": 500, "log10_per_second": {"r²SCAN+rVV10": 6.7, "HSE06-D3(BJ)": 5.6, "rev-vdW-DF2": 5.6, "RPBE": 5.3, "ωB97M-V on a cluster": 5.1}, "spread_in_decades": 1.6}]}]}, "states": {"about": "All of these are r²SCAN+rVV10's, unless a key names another method. An atom's number is its place in the cell, and a bonded neighbour is any atom within about 1.3 times the sum of the covalent radii, which at a saddle can be a mere contact. Energies count from the surface before the step, with any arriving gas far away. An imaginary wavenumber is from DFT's curvature along a direction that the optimiser's model gave, so its size is a lower limit. Stiff vibrations are the harmonic ones above 1300 cm⁻¹, of the atoms around the reacting bonds alone. Bader's charges are left out where their basins were doubtful, and on a slab with covalent bonds between like atoms, where their signs can mislead. Löwdin's are on another scale, and are too positive by the electrons that their orbitals miss, as their mean shows. A slab's gap and edges are those of the whole thin slab at its k-points, surface states and underside included, so they aren't the material's own. Those points omit Γ, so they can overstate even the slab's gap, and serve only to compare states. Where a molecule has no bound empty level, its LUMO is a state of its box. The dipole is the whole cell's, and is positive where its positive end is on top.", "in_order": [{"state": "the surface before the step", "is": "a minimum", "energy_eV": 0.0, "lengths_Å": {"F159–H160": 4.14, "Sn12–H160": 1.7, "Sn12–F159": 3.73, "Ge11–F159": 1.74}, "stiff_vibrations_per_cm": [1918], "bonded_neighbours_Å": {"Ge11": "F159 1.74, Ge23 2.45, Ge27 2.45, Sn12 2.69", "Sn12": "H160 1.70, Ge28 2.62, Ge24 2.62, Ge11 2.69", "F159": "Ge11 1.74", "H160": "Sn12 1.70"}, "loewdin_charges_e": {"Ge11": 0.56, "Sn12": 0.37, "F159": -0.46, "H160": -0.02, "mean of all atoms": 0.03}, "gap_eV": {"r²SCAN+rVV10": 1.75, "HSE06-D3(BJ)": 2.15}, "band_edges_from_the_vacuum_eV": {"r²SCAN+rVV10": {"highest_filled": -6.55, "lowest_empty": -4.8}, "HSE06-D3(BJ)": {"highest_filled": -6.8, "lowest_empty": -4.65}}, "dipole_e_Å": -1.97}, {"state": "the path's start", "is": "a minimum", "energy_eV": 0.0, "lengths_Å": {"F159–H160": 4.13, "Sn12–H160": 1.7, "Sn12–F159": 3.73, "Ge11–F159": 1.74}}, {"state": "the saddle", "is": "a saddle", "energy_eV": 1.6, "lengths_Å": {"F159–H160": 1.32, "Sn12–H160": 1.95, "Sn12–F159": 3.06, "Ge11–F159": 1.93}, "angles_deg": {"Sn12–H160–F159": 138, "Ge11–F159–H160": 86}, "imaginary_wavenumber_per_cm": 1128, "bonded_neighbours_Å": {"Ge11": "F159 1.93, Ge27 2.44, Ge23 2.44, Sn12 2.71", "Sn12": "H160 1.95, Ge28 2.64, Ge24 2.64, Ge11 2.71", "F159": "Ge11 1.93", "H160": "Sn12 1.95"}, "loewdin_charges_e": {"Ge11": 0.41, "Sn12": 0.17, "F159": -0.41, "H160": 0.23, "mean of all atoms": 0.03}, "gap_eV": {"r²SCAN+rVV10": 1.76, "HSE06-D3(BJ)": 2.17}, "dipole_e_Å": -1.91}, {"state": "the path's end", "is": "a minimum", "energy_eV": 0.56, "lengths_Å": {"F159–H160": 0.97, "Sn12–H160": 4.2, "Sn12–F159": 3.94, "Ge11–F159": 2.23}, "stiff_vibrations_per_cm": [3057], "bonded_neighbours_Å": {"Ge11": "F159 2.23, Ge23 2.45, Ge27 2.46, Sn12 2.79", "Sn12": "Ge24 2.73, Ge28 2.73, Ge11 2.79", "F159": "H160 0.97, Ge11 2.23", "H160": "F159 0.97"}, "loewdin_charges_e": {"Ge11": 0.29, "Sn12": 0.22, "F159": -0.38, "H160": 0.45, "mean of all atoms": 0.03}, "gap_eV": {"r²SCAN+rVV10": 1.63, "HSE06-D3(BJ)": 2.03}, "dipole_e_Å": -1.75}, {"state": "the surface after the step", "is": "a minimum", "bonded_neighbours_Å": {"Ge11": "Ge27 2.43, Ge23 2.43, Sn12 2.77", "Sn12": "Ge24 2.73, Ge28 2.73, Ge11 2.77"}, "loewdin_charges_e": {"Ge11": 0.2, "Sn12": 0.24, "mean of all atoms": 0.03}, "gap_eV": {"r²SCAN+rVV10": 1.05, "HSE06-D3(BJ)": 1.46}, "band_edges_from_the_vacuum_eV": {"r²SCAN+rVV10": {"highest_filled": -6.41, "lowest_empty": -5.36}, "HSE06-D3(BJ)": {"highest_filled": -6.65, "lowest_empty": -5.19}}, "dipole_e_Å": -1.84}, {"state": "the leaving gas", "is": "a molecule of HF", "lengths_Å": {"F159–H160": 0.92}, "stiff_vibrations_per_cm": [4096], "bonded_neighbours_Å": {"F159": "H160 0.92", "H160": "F159 0.92"}, "loewdin_charges_e": {"F159": -0.46, "H160": 0.53, "mean of all atoms": 0.04}, "homo_lumo_gap_eV": {"r²SCAN+rVV10": 9.74, "HSE06-D3(BJ)": 10.74}}]}, "structures": {"about": "Positions in Å of the reacting groups and the atoms that hold them, with the vacuum along +z. The slab is periodic in its plane, so two bonded atoms may be printed a cell apart. The minima and saddles are r²SCAN+rVV10's.", "the path's start": "Ge11 8.66 8.00 15.38; Sn12 11.33 8.00 15.63; Ge23 8.08 6.00 14.08; Ge24 11.93 5.98 14.09; Ge27 8.08 10.00 14.08; Ge28 11.93 10.02 14.09; F159 7.83 8.00 16.91; H160 11.95 8.00 17.22", "the saddle": "Ge11 8.91 8.00 15.14; Sn12 11.54 8.00 15.79; Ge23 8.07 5.98 14.08; Ge24 11.93 6.01 14.10; Ge27 8.06 10.03 14.08; Ge28 11.93 10.00 14.10; F159 8.76 8.00 17.06; H160 10.09 8.00 17.08", "the path's end": "Ge11 8.96 7.95 15.21; Sn12 11.60 7.99 16.12; Ge23 8.12 6.03 13.96; Ge24 11.93 6.14 14.14; Ge27 8.06 9.97 14.13; Ge28 11.91 9.87 14.16; F159 7.82 7.38 17.03; H160 7.85 6.41 17.17"}, "run_times": ["relaxations with the learned potential PET-MAD and D3(BJ) (160 atoms): 44 s on 8 vCPUs (AMD EPYC).", "search for the step's paths with the learned potential PET-MAD and D3(BJ) (160 atoms): 1,987 s on 16 vCPUs (AMD EPYC).", "r²SCAN+rVV10 relaxation in our DFT code, with the learned potential PET-MAD choosing the steps, 4 runs (158 to 160 atoms): 158 to 351 s each on 16 vCPUs (AMD EPYC, Intel Xeon).", "r²SCAN+rVV10 single point in our DFT code, with a search for lower electronic states, 8 runs (158 to 160 atoms): 294 to 1,037 s each on 16 vCPUs (AMD EPYC, AMD EPYC 9755, Intel Xeon).", "r²SCAN+rVV10 search for saddles and their ends in our DFT code, with the learned potential PET-MAD choosing the steps (160 atoms): 1,246 s on 16 vCPUs (AMD EPYC).", "r²SCAN+rVV10 relaxation of a molecule in our DFT code, with the learned potential PET-MAD choosing the steps (2 atoms): 34 s on 8 vCPUs (Intel Xeon).", "r²SCAN+rVV10 single point of a molecule in our DFT code, with a search for lower electronic states (2 atoms): 29 s on 8 vCPUs (AMD EPYC 9755).", "rev-vdW-DF2 single point of a molecule in our DFT code, with a search for lower electronic states (2 atoms): 29 s on 8 vCPUs (Intel Xeon).", "RPBE single point of a molecule in our DFT code, with a search for lower electronic states (2 atoms): 19 s on 8 vCPUs (Intel Xeon).", "HSE06-D3(BJ) single point of a molecule in our DFT code, with a search for lower electronic states (2 atoms): 29 s on 8 vCPUs (Intel Xeon).", "rev-vdW-DF2 single point in our DFT code, with a search for lower electronic states (160 atoms): 223 s on 16 vCPUs (AMD EPYC).", "RPBE single point in our DFT code, with a search for lower electronic states (160 atoms): 205 s on 16 vCPUs (AMD EPYC).", "HSE06-D3(BJ) single point in our DFT code, with a search for lower electronic states (160 atoms): 48 s on one H100.", "rev-vdW-DF2 single points on 3 structures in our DFT code, with a search for lower electronic states (160 atoms): 904 s on 16 vCPUs (Intel Xeon).", "RPBE single points on 3 structures in our DFT code, with a search for lower electronic states (160 atoms): 1,030 s on 16 vCPUs (AMD EPYC 9755).", "HSE06-D3(BJ) single points on 3 structures in our DFT code, with a search for lower electronic states (160 atoms): 159 s on one H100.", "r²SCAN+rVV10 force constants by finite differences in our DFT code, 4 runs (158 to 160 atoms): 1,642 to 3,965 s each on 16 vCPUs (AMD EPYC, AMD EPYC 9755, Intel Xeon).", "r²SCAN+rVV10 force constants by finite differences in our DFT code (2 atoms): 39 s on 8 vCPUs (AMD EPYC 9755).", "single points of a molecule or a capped cluster in HSE06-D3(BJ), ωB97M-V, r²SCAN+rVV10, in a triple-zeta basis, in our DFT code, 3 runs (23 atoms): 41 to 42 s each on 16 vCPUs (AMD EPYC 9755, Intel Xeon, Intel Xeon 6975P-C).", "single points of a molecule or a capped cluster in HSE06-D3(BJ), ωB97M-V, r²SCAN+rVV10, in a triple-zeta basis, in our DFT code, 2 runs (2 to 21 atoms): 5 to 65 s each on 8 vCPUs (AMD EPYC, Intel Xeon)."]}